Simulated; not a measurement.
{"formula": "InV6Se8", "space_group": "P-1", "property": "effective masses", "method": {"name": "r²SCAN without spin–orbit coupling or phonons, as the bare bands' conductivity masses, averaged over each edge's carriers at 300 K", "program": "The DFT code and BoltzTraP2 26.3.1", "known_error": "Our tests don't cover masses that fail their checks, or that are from a gap under 0.1 eV."}, "notes": ["Carrier masses, by BoltzTraP2 on the DFT code's bands in r²SCAN without spin–orbit coupling, whose gap is 0.07 eV. They are averaged over the carriers in all of a band edge's valleys at 300 K, with one relaxation time. The figures in these notes are only a guide, and aren't given as values.", "The remaining notes are on the crystal's structure and ground state.", "A non-collinear magnetic order, of which none was calculated, may be lower.", "r²SCAN can choose the wrong magnetic order, or give one to a crystal that really has none."], "caution": "Some of these results are doubtful; see the notes after them.", "structure": {"cell": {"a": 3.666, "b": 9.735, "c": 9.784, "alpha": 119.62, "beta": 90.22, "gamma": 90.6}, "sites": [["In", "1a", 0, 0, 0], ["V", "2i", 0.2392, 0.49, 0.3609], ["V", "2i", 0.243, 0.6373, 0.124], ["V", "2i", 0.2586, 0.8734, 0.5162], ["Se", "2i", 0.2468, 0.9518, 0.3018], ["Se", "2i", 0.2515, 0.3472, 0.0471], ["Se", "2i", 0.2536, 0.3317, 0.6671], ["Se", "2i", 0.2563, 0.6968, 0.6523]], "relaxed_in": "r²SCAN", "starting_structure": "a calculated one, made by putting other elements into a structure from the Materials Project or the Crystallography Open Database and relaxing it with the learned potential PET-OMat"}, "values": {"electron_mass_mₑ": null, "hole_mass_mₑ": null}, "ground_state": {"method": "r²SCAN", "program": "dft", "energy_above_hull_meV_per_atom": 53, "magnetic_order": "antiferromagnetic"}, "notes_on_the_results": {"notes": ["Electrons: 0.40 mₑ at 5° from a, 1.25 at 10° from c and 3.23 at 11° from the normal to the ac plane, with a harmonic mean of 0.83. Their density-of-states mass, with all bands and valleys, is 1.08 mₑ. At the edge's own wavevector, the next band of its spin lies 0.50 eV higher. Among the states within 0.1 eV of the edge, that vertical distance falls to about 0.33 eV.", "Holes: 2.70 mₑ at 4° from the normal to the bc plane, 7.73 at 12° from b and 18.7 at 12° from the normal to the ab plane, with a harmonic mean of 5.42. Their density-of-states mass, with all bands and valleys, is 5.52 mₑ. At the edge's own wavevector, the next band of its spin lies 0.16 eV lower. Among the states within 0.1 eV of the edge, that vertical distance falls to about 0.01 eV.", "The magnetic cell is twice as large as the crystal's primitive cell. That folds the bands, so the next band can be the same one, brought from another wavevector.", "With a gap under 0.1 eV the masses are unsure, since a slight error in the levels could close it, or change a light mass greatly.", "The remaining notes are on the crystal's structure and ground state.", "The crystal's relaxation began in space group P-6 with 15 atoms in the primitive cell, and didn't keep that symmetry.", "Calculated moments can open a gap as narrow as this crystal's in one that is really a metal, as r²SCAN's do in TaSe₂, though a real gap may also be wider."]}, "run_times": {"this_property": ["r²SCAN single point with band energies, 6 runs (30 atoms, 72 k-points, spin-polarised): from 64 s (bands at 1 k-point) to 9.7 min (bands at 320 k-points) on 16 vCPUs, summing to 36 min.", "BoltzTraP2, band interpolation and Boltzmann transport (30 atoms, 20 bands, 576 irreducible k-points): 9 s on 4 vCPUs (AMD EPYC).", "Together these used 9.6 vCPU-hours."]}}